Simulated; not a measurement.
{"formula": "Sr5SeS4", "space_group": "C2/m", "property": "point defect", "of": {"defect": "Li on Sr's site", "site": ["Sr", "4i", 0.3969, 0, 0.6034]}, "method": {"name": "HSE06 supercell at one k-point, with the atoms held where r²SCAN+rVV10 left them after a search in PBEsol, and corrected for its size", "program": "VASP 6.6.1, with our DFT code for the band gap and the permittivities, and pydefect 0.10.1 for the correction", "known_error": "Only two deep acceptors' levels were checked, which were 0.06 and 0.13 eV deeper than measured; it binds localised holes less deeply than our study in r²SCAN, by up to 2 eV in the widest gaps."}, "notes": ["This Li has no valence electron left to give once the defect's charge is −1, so at +1 the further holes are on the host's atoms. Only the nearest neighbours are listed, so longer bonds may be left out.", "The remaining notes are on the crystal's structure and ground state.", "The gap in r²SCAN+rVV10 is typically 20 to 30% too narrow, by our tests."], "caution": "Some of these results are doubtful; see the notes after them.", "values": {"host_band_gap_eV": 3.29, "stable_charges": null, "transition_levels": [{"charges": "+2/+1", "above_valence_band_eV": null, "below_conduction_band_eV": null}, {"charges": "+1/-1", "above_valence_band_eV": null, "below_conduction_band_eV": null}]}, "structure": {"cell": {"a": 14.216, "b": 4.285, "c": 10.502, "beta": 119.5}, "sites": [["Sr", "2a", 0, 0, 0], ["Sr", "4i", 0.2019, 0, 0.8045], ["Sr", "4i", 0.3969, 0, 0.6034], ["Se", "2c", 0, 0, 0.5], ["S", "4i", 0.2007, 0, 0.2981], ["S", "4i", 0.4008, 0, 0.0996]], "relaxed_in": "r²SCAN+rVV10", "starting_structure": "a calculated one from the Alexandria database"}, "ground_state": {"method": "r²SCAN+rVV10", "program": "our DFT code", "energy_above_hull_meV_per_atom": 5, "magnetic_order": "none"}, "notes_on_the_results": {"notes": ["Charges from +3 to −1 were calculated, in a supercell of 50 atoms whose images lie 10.5 Å apart. There, at one mean-value k-point, away from Γ, VASP relaxed 18 defect structures with PBEsol, and then, with r²SCAN+rVV10, the best at each charge that the defect held. A relaxation stops, often at its first step in the second functional, once it is predicted to gain under 4 meV more in the first or 8 meV in the second, and that gain is counted. One that runs out of steps may have up to 50 meV left. The size correction (after Kumagai and Oba) uses a static permittivity of 10.3. Of three sites it is on the one that is lowest at a charge of −1, by 0.02 and 0.04 eV in PBEsol. Its other charges were started only there, and on another site its levels may differ.", "VASP then ran HSE06 on four of the defect's structures and on the perfect cell, with the atoms held. Those are the states that were stable in r²SCAN or might become so, and the hybrid hasn't tested any other charge. The valence-band top is the perfect cell's highest level, moved by r²SCAN's step from its k-point to the true top, and the gap of 3.3 eV is HSE06's by our DFT code.", "The study in r²SCAN has these doubts. The closed shell at a charge of +1 came out unstable beside a stable open one, from whose structure it wasn't started. So a lower form or spin of it may have been missed, and its energy and levels aren't settled. The hybrid ran only on its structures, so a level beside a charge of +1 isn't settled here either.", "As the Fermi level rises through the gap, the defect's charge seems to go from +2 to +1, then −1. (+2/+1) isn't settled, and came out 0.26 eV above the valence-band top and 3.04 eV below the conduction-band bottom. (+1/−1) isn't settled: at a charge of 0, the study in r²SCAN, with self-interaction taken out, traps its hole, and the hybrid binds it less than that study does, and by under 0.6 eV if at all, on a structure from that study. Whatever that state's energy, the charges +1 and −1 cross 0.35 eV above the valence-band top and 2.94 eV below the conduction-band bottom, so the acceptor level is at least that deep. The charge of +1 may not be stable at all, since the state at a charge of 0 may lie lower.", "Counting from the valence-band top, the study from r²SCAN+rVV10's energies, in the same gap, has (+2/0) unsettled at 0.00 eV; (0/−1) at 0.67 eV. That study's energy at a charge of 0 isn't plain r²SCAN's, whose self-interaction tends to spread a carrier. The trapped hole's energy is taken from its orbital, as calculated in the same structure without that carrier. Not all of that study's levels are settled.", "At a charge of −1, it has 1 S at 2.67 Å and 2 Se at 2.71 Å, where Sr had 4 S at 3.00 to 3.04 Å and 2 Se at 3.08 Å (of which 3 S are now 3.46 to 3.55 Å away), and lies 0.6 Å off the site. At a charge of +1, it has 4 S at 2.59 to 3.21 Å and 2 Se at 2.66 Å, where Sr had 4 S at 3.00 to 3.04 Å and 2 Se at 3.08 Å, and lies 0.6 Å off the site, and 2 S atoms have moved 1.1 Å towards the defect's site, and two S have formed a bond of 2.14 Å. At a charge of +2, with one unpaired electron and 82% of the atoms' spin on two S, it has 2 S at 2.45 to 2.52 Å and 2 Se at 2.57 to 2.60 Å, where Sr had 4 S at 3.00 to 3.04 Å and 2 Se at 3.08 Å (of which 2 S are now 3.58 to 3.84 Å away), and lies 1.0 Å off the site, and one S atom has moved 2.5 Å towards the defect's site, and two S have formed a bond of 2.07 Å.", "With self-interaction taken out, the study in r²SCAN traps a hole 0.67 eV from the valence-band top, at a charge of 0. Methods can differ by half an eV or more on such a carrier, even on one structure.", "That near the valence-band top, and at so high a charge, (+2/+1) may not lie in the gap at all, given the error of the correction for the cell's size.", "These further numbers aren't settled. A state at a charge of 0 isn't counted, since a carrier is bound less than in r²SCAN with its self-interaction taken out. If it is counted, then by HSE06's own states, at +2, +1, 0 and −1, the metastable (0/−1) lies 0.31 eV above the valence-band top.", "HSE06 often makes so wide a gap too narrow, by a few tenths of an eV or, in the widest, by over 2 eV, so levels may lie further from one edge or both than is given, and one just inside the true gap may be missed."]}, "run_times": {"this_property": ["Our DFT code, r²SCAN single point, 2 runs (10 atoms): 6 s (36 k-points) and 16 s (144 k-points) on 4 vCPUs (AMD EPYC).", "Our DFT code, r²SCAN single point with band energies (10 atoms, 36 k-points, bands at 86 k-points): 8 s on 16 vCPUs (AMD EPYC).", "Our DFT code, r²SCAN single point with band energies (10 atoms, 36 k-points, bands at 33 k-points): 13 s on 4 vCPUs (AMD EPYC).", "Our DFT code, HSE06 single point with band energies (10 atoms, 36 k-points, bands at 1 k-point): 43 s on 16 vCPUs (Intel Xeon).", "Our DFT code, r²SCAN single point with band energies (10 atoms, 81 k-points, bands at 4 k-points): 12 s on 4 vCPUs (Intel Xeon).", "Our DFT code, r²SCAN DFPT Γ-point phonons, permittivity and Born charges with their ground state (10 atoms, 36 k-points, further k-points of its own for the field's response): 22 s on 16 vCPUs (Intel Xeon).", "pydefect, finite-size charge corrections, 34 runs: 2 to 5 s each on 4 vCPUs (AMD EPYC), summing to 1.7 min.", "Its runs, timed or not, include those on the perfect crystal, and the semilocal search for the defect's structures."]}}